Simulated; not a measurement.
{"formula": "Ca4Sb2S", "space_group": "I-42d", "property": "surface energy and band edges", "of": {"face": "(1 0 1)", "terminations": ["Sb, with Ca at 0.71 Å beneath it as cut", "Ca, with S at 0.11 Å beneath it as cut"]}, "method": {"name": "r²SCAN+rVV10 on a slab", "program": "dft"}, "notes": ["The cut breaks 10.1 Ca–Sb (3.05 to 3.39 Å) and 3.4 Ca–S (2.94 Å) bonds per nm², besides 6.7 Ca–S (3.41 Å) contacts, for the two new faces together.", "The slab's two sides differ, so its energy and stress are their means, and any pair of numbers is in the order of the terminations.", "The slab is bare and stoichiometric. A learned potential (PET-OMat) chose its cut.", "The values leave out spin–orbit coupling.", "The remaining notes are on the crystal's structure and ground state.", "The gap in r²SCAN+rVV10 is typically 20 to 30% too narrow, by our tests.", "With spin–orbit coupling a gap in r²SCAN+rVV10 is usually too narrow, so it needn't be nearer the real one than the gap without."], "caution": "Some of these results are doubtful; see the notes after them.", "values": {"mean_surface_energy_J_per_m2": null, "ionisation_energy_eV": null, "electron_affinity_eV": null}, "structure": {"cell": {"a": 9.103, "c": 9.419}, "sites": [["Ca", "16e", 0.071, 0.1903, 0.3041], ["Sb", "8d", 0.3724, 0.25, 0.125], ["S", "4a", 0, 0, 0]], "relaxed_in": "r²SCAN+rVV10", "starting_structure": "a calculated one from the Materials Project", "slab": {"atoms": 42, "thickness_A": 19.6, "surface_cell": {"a": 7.98, "b": 7.98, "gamma": 69.6}}}, "ground_state": {"method": "r²SCAN+rVV10", "program": "dft", "energy_above_hull_meV_per_atom": 68, "magnetic_order": "none"}, "notes_on_the_results": {"notes": ["As cut, the slab has an electric field inside, from a polar cut or from charge that passes between its sides, and it wasn't relaxed. Another termination of this face needn't have one. Such a field tilts a slab's levels, and makes its energy depend on its thickness. So its figures are unreliable, and none is given as a value."], "on_the_method": {"known_error": "None applies, since it gives no value."}}, "run_times": {"this_property": ["The learned potential PET-OMat, first guess at the structure, which DFT may not use (14 atoms): 7 s on 4 vCPUs (Intel Xeon).", "The learned potential PET-OMat, screening and relaxations of candidate slabs, 5 runs (at most 128 atoms): from 71 s (1 face) to 5.4 min (12 faces) on 16 vCPUs, summing to 12 min.", "r²SCAN+rVV10 single point, 32 runs: from 8 s (28 atoms, 9 k-points, cell with vacuum) to 8.9 min (140 atoms, 18 k-points, cell with vacuum) on 16 vCPUs, summing to 74 min.", "r²SCAN+rVV10 single point, 5 runs (14 atoms): from 17 s (54 k-points) to 51 s (42 k-points) on 4 vCPUs (Intel Xeon), summing to 2.7 min.", "r²SCAN+rVV10 relaxation in a fixed cell, 8 runs (cell with vacuum): from 19 s (42 atoms, 4 k-points, 5 steps) to 5.3 min (140 atoms, 6 k-points, 6 steps) on 16 vCPUs, summing to 12 min.", "r²SCAN+rVV10 single point with band energies, 3 runs (cell with vacuum): from 83 s (42 atoms, 16 k-points, bands at 20 k-points) to 7.3 min (140 atoms, 8 k-points, bands at 10 k-points) on 16 vCPUs (AMD EPYC), summing to 12 min.", "r²SCAN+rVV10 single point with band energies, 2 runs (14 atoms, bands at 1 k-point): 14 s (45 k-points) and 15 s (3×3×3 k-mesh) on 4 vCPUs (Intel Xeon).", "HSE06 single point, 4 runs: from 39 s (14 atoms, 45 k-points) to 5.0 min (56 atoms, 6 k-points, cell with vacuum) on 16 vCPUs, summing to 12 min.", "Together these used 33 vCPU-hours.", "These runs were for 9 cuts of its faces together."]}}